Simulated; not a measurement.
{"material": "amorphous SiO₂/largely crystalline HfO₂ with an oxide layer of 50% Nb and 50% Y", "family": "dipole layers between amorphous silica and largely crystalline hafnia", "design": {"dopant": "Nb", "codopant": "Y", "share": 50}, "added_cations_1e14_per_cm2": {"Nb": 3.63, "Y": 3.63}, "method": "Learned potentials made this structure. NEP89 quenched the two films, and PET-MAD relaxed them, and then, with every mass set to 25 u, melted the middle of the stack at 5000 K, held it at 3200 K for 4.5 ps, cooled it to 1400 K in 9 ps and then to 100 K, and relaxed it. r²SCAN at 500 eV (PAW, Γ point, dipole correction) then relaxed it for up to 12 steps, towards 0.12 eV/Å. Atoms tagged 0 stayed where the potentials put them, and those tagged 2 moved as one body. The undoped stacks' and crystalline oxides' values were calculated beforehand in the DFT code, with the same PAW files. A threshold shift is the vacuum step of a blank, which is the same stack with a layer of HfO₂, less this stack's.", "check_against_measurements": "This method missed its check: for six elements, differences between mean shifts were 0.32 V off, where 0.25 was allowed and predicting no change gives 0.44. That supports a large change's direction, and not its size. The other quantities are unchecked. No measured shift was compared for Nb. Measured with Y alone, in other stacks: −0.14 V for 0.1 nm of its oxide, and −0.22 V for 0.7 nm (Zheng et al., IEEE Transactions on Electron Devices, 2022).", "limits": "There is no silicon channel, gate metal or fixed charge, and the layer was put at the interface by hand. The potentials have no explicit long-range electrostatics. PET-MAD's energies favour large dipoles more than r²SCAN's do, so it probably exaggerates differences between layers. The slab's free faces can set its gap. The melt's height is fixed by an assumed volume for each oxide, which the added thickness mostly repeats.", "note": "This is one small glass. Its step scatters from glass to glass by 0.6 to 1.2 V, depending on the layer, so only the mean of many is a prediction. A state's shares are as the DFT code divides it among the atoms, and another division would give other shares.", "zero_of_the_shifts": "The blank only adds HfO₂ to HfO₂, which should shift nothing, yet its vacuum step lies 0.26 ± 0.05 V from that of the stack with no layer, for an unknown cause. So the zero of these shifts is unsure by about that much, and those from the blank were mostly more negative than the measured ones. This layer's mean shift is negative from the blank and positive from the stack with no layer, so the calculation doesn't show which way it moves a threshold.", "threshold_shift_of_all_cells_V": {"mean": -0.158, "standard_error": 0.061, "cells": 126, "mean_from_the_stack_with_no_layer": 0.104}, "r2SCAN": {"vacuum_step_hafnia_less_silica_eV": -1.227, "slab_gap_eV": 2.908, "highest_filled_state_shares": {"O": 0.95, "Si": 0.0, "Hf": 0.05, "Y": 0.0, "Nb": 0.0}, "lowest_empty_state_shares": {"O": 0.33, "Si": 0.0, "Hf": 0.08, "Y": 0.0, "Nb": 0.59}, "threshold_shift_V": -0.391, "largest_force_left_eV_per_angstrom": 0.087, "dopants": {"Nb": {"effective_coordination_number": 4.58, "oxygen_bond_angstrom": 1.917, "share_of_its_oxygens_on_Si": 0.3, "share_of_its_oxygens_on_Hf": 0.5}, "Y": {"effective_coordination_number": 5.48, "oxygen_bond_angstrom": 2.269, "share_of_its_oxygens_on_Si": 0.56, "share_of_its_oxygens_on_Hf": 0.17}}, "Si_O_Si_bridges": 40, "oxygens_on_one_Si": 17, "O_O_bonds": 0}, "structure_from_the_learned_potentials": {"cell_angstrom": [10.5, 10.5, 30.0], "elements": "O O O O O O Si Si O Si Si O Si Si O O O Si O O O O O Si O Si O O O O O O Si O O Si Si Si O Si O O O O Si O O O Si O O Si Si Si O Si O O O Si O Si O O O Si O O O Si O O O Hf O Hf O O Hf O O O O O Hf Hf O O O O O O Hf O Hf O O O O Hf O O O O O O Hf Hf Hf Hf O O Hf O O O Hf Hf O O O Hf O O O Hf Hf Hf O Hf O O O Hf Hf O O Hf O O O O O Hf O Y O O Nb O O O O Nb O Y O O Y O Nb Nb O O Y O O O", "tags": "010010110101110000001111100001100101110110010101000011100010001111111111211221122212122212112112111122211112121122222122212122222121121112112111111111111111111111111111", "positions_angstrom": [[6.141, 8.973, 7.658], [1.638, 4.464, 13.626], [9.391, 1.949, 9.418], [10.166, 5.298, 6.612], [1.134, 8.012, 10.402], [6.963, 2.756, 8.77], [8.291, 3.249, 9.546], [2.033, 8.528, 11.768], [1.742, 6.793, 5.84], [4.721, 9.308, 10.921], [8.683, 5.002, 7.218], [8.999, 0.451, 11.529], [9.249, 6.182, 12.878], [3.804, 2.362, 16.524], [5.403, 3.307, 6.812], [3.148, 7.397, 8.016], [1.824, 9.548, 8.341], [3.17, 6.574, 6.612], [3.683, 3.306, 8.79], [4.172, 9.455, 9.407], [6.226, 8.789, 11.27], [7.721, 1.335, 13.645], [5.515, 9.631, 14.026], [3.339, 3.578, 10.369], [3.676, 8.318, 11.648], [0.199, 6.823, 6.362], [8.494, 9.266, 6.934], [4.538, 7.1, 5.883], [6.724, 8.22, 5.362], [1.982, 6.828, 12.591], [4.626, 0.344, 11.541], [7.877, 6.436, 6.996], [0.592, 8.653, 8.928], [2.221, 4.658, 10.919], [10.077, 9.801, 9.411], [9.045, 0.402, 9.917], [8.423, 0.03, 17.6], [9.358, 8.409, 14.811], [7.638, 0.006, 9.172], [6.723, 7.358, 11.871], [10.476, 8.614, 16.033], [3.407, 5.007, 6.863], [8.854, 4.558, 8.791], [10.364, 5.428, 11.972], [5.357, 8.448, 6.301], [8.349, 7.242, 12.029], [4.016, 9.436, 6.643], [3.08, 1.201, 13.346], [8.147, 7.855, 6.152], [7.968, 3.675, 6.532], [6.979, 1.038, 6.825], [7.304, 10.127, 7.645], [3.046, 0.846, 11.758], [6.001, 4.854, 10.202], [9.454, 9.64, 13.758], [4.506, 4.257, 7.779], [0.11, 7.644, 7.764], [5.345, 5.358, 8.692], [6.105, 6.897, 13.302], [3.329, 9.028, 8.091], [9.567, 7.525, 5.384], [6.842, 2.643, 7.16], [7.39, 4.009, 10.718], [2.127, 5.724, 16.168], [1.701, 9.059, 13.387], [9.07, 0.612, 13.147], [4.782, 4.065, 10.908], [5.29, 3.742, 13.37], [6.238, 6.31, 10.781], [1.476, 5.351, 12.18], [8.657, 0.528, 16.139], [2.012, 10.214, 11.299], [10.179, 3.497, 24.636], [1.388, 6.469, 20.357], [6.778, 5.115, 20.855], [10.177, 10.188, 23.11], [4.928, 9.07, 22.823], [8.354, 3.093, 17.597], [4.722, 6.343, 20.117], [4.927, 6.348, 22.624], [4.928, 3.818, 22.814], [6.675, 3.498, 24.633], [4.839, 1.428, 15.816], [8.427, 9.073, 22.818], [4.836, 1.011, 20.517], [6.677, 4.936, 23.104], [10.18, 6.304, 24.576], [10.175, 1.054, 24.587], [0.163, 3.735, 16.384], [1.426, 9.068, 22.819], [6.004, 8.999, 16.678], [3.107, 5.047, 20.98], [1.426, 7.596, 24.207], [5.95, 2.521, 19.935], [2.71, 3.67, 19.43], [8.428, 3.823, 22.821], [8.808, 2.794, 20.078], [10.107, 7.704, 19.904], [4.586, 7.592, 18.247], [6.28, 9.002, 18.624], [4.935, 1.097, 22.626], [8.427, 6.35, 22.621], [3.174, 8.744, 24.638], [6.651, 10.446, 20.971], [3.162, 10.314, 21.073], [1.647, 7.593, 18.232], [4.418, 5.85, 16.881], [1.427, 2.349, 24.212], [8.439, 6.428, 20.527], [4.927, 7.597, 24.21], [10.177, 5.397, 21.086], [9.701, 0.317, 18.585], [10.179, 4.934, 23.104], [3.178, 6.301, 24.579], [1.432, 6.345, 22.621], [10.176, 8.745, 24.634], [3.177, 10.182, 23.109], [10.477, 8.812, 18.285], [6.676, 6.304, 24.578], [6.678, 8.746, 24.636], [8.428, 1.102, 22.626], [1.544, 0.875, 20.545], [1.429, 3.816, 22.817], [2.619, 9.454, 16.464], [3.178, 3.495, 24.634], [3.178, 4.934, 23.104], [8.426, 7.6, 24.206], [4.929, 2.35, 24.208], [3.18, 1.053, 24.579], [8.424, 0.921, 20.43], [1.423, 1.096, 22.629], [6.655, 7.558, 19.977], [10.172, 0.095, 21.033], [6.678, 10.188, 23.111], [7.049, 3.905, 19.058], [1.008, 2.435, 19.311], [1.103, 4.964, 19.008], [8.428, 2.35, 24.213], [6.044, 5.94, 15.67], [1.608, 9.987, 18.978], [6.682, 1.055, 24.586], [3.683, 2.428, 18.114], [3.17, 2.248, 20.746], [10.013, 3.693, 18.616], [3.827, 3.972, 16.022], [8.802, 2.553, 15.463], [8.713, 5.273, 18.941], [10.04, 7.063, 14.06], [6.48, 4.799, 14.212], [5.905, 5.239, 18.225], [3.158, 7.557, 20.373], [8.334, 5.033, 13.575], [4.062, 7.392, 15.457], [1.777, 4.067, 15.466], [6.908, 3.419, 15.32], [1.93, 7.555, 14.907], [7.848, 8.042, 15.1], [2.798, 2.182, 10.919], [5.495, 1.429, 13.786], [7.199, 0.45, 18.579], [5.87, 8.185, 15.0], [3.061, 8.937, 18.175], [2.254, 2.146, 15.872], [3.592, 5.32, 18.657], [1.527, 0.378, 14.58], [10.284, 1.527, 13.825], [8.385, 8.867, 17.882], [4.55, 10.095, 18.939]]}, "structure_after_r2SCAN": {"cell_angstrom": [10.5, 10.5, 30.0], "elements": "O O O O O O Si Si O Si Si O Si Si O O O Si O O O O O Si O Si O O O O O O Si O O Si Si Si O Si O O O O Si O O O Si O O Si Si Si O Si O O O Si O Si O O O Si O O O Si O O O Hf O Hf O O Hf O O O O O Hf Hf O O O O O O Hf O Hf O O O O Hf O O O O O O Hf Hf Hf Hf O O Hf O O O Hf Hf O O O Hf O O O Hf Hf Hf O Hf O O O Hf Hf O O Hf O O O O O Hf O Y O O Nb O O O O Nb O Y O O Y O Nb Nb O O Y O O O", "tags": "010010110101110000001111100001100101110110010101000011100010001111111111211221122212122212112112111122211112121122222122212122222121121112112111111111111111111111111111", "positions_angstrom": [[6.141, 8.973, 7.658], [1.416, 4.331, 13.503], [9.391, 1.949, 9.418], [10.166, 5.298, 6.612], [1.076, 7.982, 10.377], [6.963, 2.756, 8.77], [8.287, 3.25, 9.549], [1.902, 8.537, 11.74], [1.742, 6.793, 5.84], [4.614, 9.322, 10.956], [8.683, 5.002, 7.218], [9.044, 0.399, 11.496], [9.012, 6.05, 12.836], [3.411, 2.233, 16.565], [5.403, 3.307, 6.812], [3.148, 7.397, 8.016], [1.824, 9.548, 8.341], [3.17, 6.574, 6.612], [3.683, 3.306, 8.79], [4.172, 9.455, 9.407], [6.115, 8.796, 11.298], [7.535, 1.341, 13.374], [5.256, 9.606, 13.935], [3.293, 3.597, 10.361], [3.548, 8.325, 11.664], [0.199, 6.823, 6.362], [8.494, 9.266, 6.934], [4.538, 7.1, 5.883], [6.724, 8.22, 5.362], [1.791, 6.773, 12.559], [4.509, 0.357, 11.559], [7.877, 6.436, 6.996], [0.592, 8.653, 8.928], [2.129, 4.665, 10.862], [10.077, 9.801, 9.411], [9.049, 0.398, 9.9], [7.608, 0.004, 17.314], [8.881, 8.274, 14.744], [7.638, 0.006, 9.172], [6.584, 7.338, 11.83], [9.864, 8.64, 16.009], [3.407, 5.007, 6.863], [8.854, 4.558, 8.791], [10.181, 5.368, 11.927], [5.357, 8.448, 6.301], [8.193, 7.184, 12.015], [4.016, 9.436, 6.643], [2.901, 1.178, 13.357], [8.147, 7.855, 6.152], [7.968, 3.675, 6.532], [6.979, 1.038, 6.825], [7.304, 10.127, 7.645], [2.936, 0.861, 11.762], [5.975, 4.854, 10.178], [8.878, 9.42, 13.616], [4.506, 4.257, 7.779], [0.11, 7.644, 7.764], [5.345, 5.358, 8.692], [5.849, 6.812, 13.181], [3.329, 9.028, 8.091], [9.567, 7.525, 5.384], [6.842, 2.643, 7.16], [7.364, 4.024, 10.702], [1.749, 5.611, 16.026], [1.405, 9.026, 13.305], [8.843, 0.455, 13.092], [4.741, 4.095, 10.888], [4.787, 3.766, 13.34], [6.187, 6.333, 10.682], [1.307, 5.299, 12.112], [7.636, 0.44, 15.816], [1.931, 10.219, 11.264], [9.336, 3.378, 24.292], [0.579, 6.411, 20.058], [5.923, 5.014, 20.559], [9.335, 10.068, 22.767], [4.085, 8.95, 22.479], [7.816, 3.049, 17.378], [4.049, 6.232, 19.899], [4.084, 6.228, 22.28], [4.086, 3.698, 22.47], [5.833, 3.379, 24.289], [4.403, 1.26, 15.857], [7.585, 8.954, 22.474], [4.03, 1.022, 20.148], [5.835, 4.817, 22.76], [9.337, 6.184, 24.232], [9.333, 0.935, 24.244], [-0.262, 3.693, 16.109], [0.584, 8.948, 22.475], [5.423, 8.865, 16.551], [2.286, 5.013, 20.689], [0.584, 7.476, 23.864], [5.622, 2.267, 19.984], [2.03, 3.628, 19.198], [7.586, 3.703, 22.478], [8.19, 2.771, 19.883], [9.293, 7.641, 19.754], [3.956, 7.472, 18.054], [5.552, 8.978, 18.519], [4.093, 0.977, 22.283], [7.585, 6.231, 22.277], [2.332, 8.624, 24.294], [5.798, 10.212, 20.593], [2.337, 10.267, 20.721], [0.781, 7.508, 18.141], [3.925, 5.763, 16.664], [0.585, 2.229, 23.868], [7.667, 6.412, 20.224], [4.084, 7.478, 23.866], [9.399, 5.189, 20.695], [8.949, 0.392, 18.16], [9.337, 4.815, 22.76], [2.336, 6.182, 24.236], [0.589, 6.226, 22.278], [9.333, 8.626, 24.291], [2.335, 10.063, 22.766], [9.693, 8.848, 18.128], [5.834, 6.185, 24.235], [5.835, 8.627, 24.292], [7.586, 0.983, 22.283], [0.704, 0.832, 20.222], [0.587, 3.696, 22.474], [2.1, 9.104, 16.38], [2.336, 3.376, 24.291], [2.336, 4.814, 22.761], [7.584, 7.481, 23.862], [4.086, 2.231, 23.865], [2.338, 0.934, 24.235], [7.514, 0.941, 20.128], [0.581, 0.976, 22.286], [5.898, 7.456, 19.801], [9.322, 0.012, 20.658], [5.835, 10.069, 22.768], [6.407, 3.764, 18.848], [0.357, 2.405, 18.976], [0.48, 4.951, 18.682], [7.585, 2.23, 23.869], [5.609, 5.755, 15.528], [0.842, 9.979, 18.668], [5.839, 0.936, 24.243], [3.39, 2.301, 18.19], [2.399, 2.229, 20.556], [9.335, 3.729, 18.517], [3.407, 3.806, 16.011], [8.444, 2.407, 15.312], [7.905, 5.246, 18.667], [9.714, 6.943, 14.081], [6.102, 4.73, 14.055], [5.316, 5.052, 17.955], [2.424, 7.513, 20.031], [8.042, 4.922, 13.476], [3.673, 7.252, 15.16], [1.4, 3.933, 15.349], [6.52, 3.176, 14.996], [1.506, 7.436, 14.78], [7.411, 7.814, 15.096], [2.742, 2.212, 10.931], [5.34, 1.416, 13.905], [6.398, 0.472, 18.285], [5.459, 8.104, 14.861], [2.334, 8.711, 18.198], [1.834, 2.027, 16.006], [3.045, 5.176, 18.445], [1.446, 0.261, 14.634], [10.048, 1.191, 13.974], [7.63, 8.868, 17.812], [3.783, 10.014, 18.695]]}, "run_times": ["melt and quench of 2 cells with the learned potential PET-MAD, 64 runs (168 atoms): 2,430 to 6,181 s each on 4 vCPUs (AMD EPYC, Intel Xeon).", "r²SCAN relaxation, 128 runs (168 atoms): 105 to 1,023 s each on 16 vCPUs (AMD EPYC, Intel Xeon).", "HSE06 single point, 4 runs (168 atoms): 433 to 1,474 s each on 16 vCPUs (AMD EPYC, Intel Xeon)."]}